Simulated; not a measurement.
{"material": "amorphous SiO₂/largely crystalline HfO₂ with an oxide layer of 75% Ge and 25% Sr", "family": "dipole layers between amorphous silica and largely crystalline hafnia", "design": {"dopant": "Ge", "codopant": "Sr", "share": 25}, "added_cations_1e14_per_cm2": {"Ge": 5.44, "Sr": 1.81}, "method": "Learned potentials made this structure. NEP89 quenched the two films, and PET-MAD relaxed them, and then, with every mass set to 25 u, melted the middle of the stack at 5000 K, held it at 3200 K for 4.5 ps, cooled it to 1400 K in 9 ps and then to 100 K, and relaxed it. r²SCAN at 500 eV (PAW, Γ point, dipole correction) then relaxed it for up to 12 steps, towards 0.12 eV/Å. Atoms tagged 0 stayed where the potentials put them, and those tagged 2 moved as one body. The undoped stacks' and crystalline oxides' values were calculated beforehand in the DFT code, with the same PAW files. A threshold shift is the vacuum step of a blank, which is the same stack with a layer of HfO₂, less this stack's.", "check_against_measurements": "This method missed its check: for six elements, differences between mean shifts were 0.32 V off, where 0.25 was allowed and predicting no change gives 0.44. That supports a large change's direction, and not its size. The other quantities are unchecked. No measured shift was compared for Ge. Measured with Sr alone, in other stacks: the most negative of five caps of unknown dose (Kirsch et al., Applied Physics Letters, 2008), whose shifts were 0.25 to 0.6 V in size (Sivasubramani et al., VLSI Symposium 2007).", "limits": "There is no silicon channel, gate metal or fixed charge, and the layer was put at the interface by hand. The potentials have no explicit long-range electrostatics. PET-MAD's energies favour large dipoles more than r²SCAN's do, so it probably exaggerates differences between layers. The slab's free faces can set its gap. The melt's height is fixed by an assumed volume for each oxide, which the added thickness mostly repeats.", "note": "This is one small glass. Its step scatters from glass to glass by 0.6 to 1.2 V, depending on the layer, so only the mean of many is a prediction. A state's shares are as the DFT code divides it among the atoms, and another division would give other shares.", "zero_of_the_shifts": "The blank only adds HfO₂ to HfO₂, which should shift nothing, yet its vacuum step lies 0.26 ± 0.05 V from that of the stack with no layer, for an unknown cause. So the zero of these shifts is unsure by about that much, and those from the blank were mostly more negative than the measured ones.", "threshold_shift_of_all_cells_V": {"mean": -0.5, "standard_error": 0.07, "cells": 128, "mean_from_the_stack_with_no_layer": -0.235}, "r2SCAN": {"vacuum_step_hafnia_less_silica_eV": -0.87, "slab_gap_eV": 3.642, "highest_filled_state_shares": {"O": 0.95, "Si": 0.02, "Hf": 0.01, "Sr": 0.01, "Ge": 0.02}, "lowest_empty_state_shares": {"O": 0.59, "Si": 0.12, "Hf": 0.01, "Sr": 0.0, "Ge": 0.28}, "threshold_shift_V": -0.495, "largest_force_left_eV_per_angstrom": 0.111, "dopants": {"Ge": {"effective_coordination_number": 4.06, "oxygen_bond_angstrom": 1.76, "share_of_its_oxygens_on_Si": 0.48, "share_of_its_oxygens_on_Hf": 0.39}, "Sr": {"effective_coordination_number": 4.46, "oxygen_bond_angstrom": 2.458, "share_of_its_oxygens_on_Si": 0.43, "share_of_its_oxygens_on_Hf": 0.43}}, "Si_O_Si_bridges": 39, "oxygens_on_one_Si": 18, "O_O_bonds": 0}, "structure_from_the_learned_potentials": {"cell_angstrom": [10.5, 10.5, 29.0], "elements": "O O O O O Si Si O Si Si Si Si O O O O O O Si O O O Si O Si Si O Si Si O O O O O O Si O O O O Si O O O O Si Si Si O O O Si Si Si O O O O O O O Si O O O Si O O Si Si O O Hf O O O Hf Hf O O O O Hf O O Hf O O Hf O Hf O O O Hf O O O O O Hf Hf O O O O O O O Hf O O O O O O O Hf Hf Hf Hf O O O O O Hf O O Hf Hf O O Hf Hf O O Hf Hf O Hf Hf O O Sr O O O Ge O Ge O O Ge Ge Ge O O O Ge Sr O O O O O", "tags": "0001110111010010110000111011001110100011000101001010110000100111100011111221121121211121112222111222211222222112111211222111222222121121121112211111111111111111111111", "positions_angstrom": [[0.65, 7.372, 8.554], [7.923, 1.244, 8.783], [8.606, 9.774, 5.77], [4.248, 1.404, 11.815], [3.215, 9.718, 10.277], [8.16, 6.522, 9.825], [7.054, 9.508, 6.212], [5.258, 9.119, 12.173], [7.986, 2.852, 9.144], [6.955, 3.634, 13.447], [3.577, 5.791, 7.145], [8.904, 6.048, 14.124], [9.646, 9.429, 8.077], [1.666, 3.479, 5.218], [8.922, 7.921, 10.062], [0.365, 2.667, 7.316], [0.636, 9.566, 13.666], [4.494, 5.251, 10.543], [6.63, 6.561, 6.948], [2.725, 1.775, 6.839], [2.504, 6.864, 6.545], [7.392, 6.573, 8.392], [4.713, 5.793, 16.902], [8.832, 9.796, 17.634], [9.25, 2.439, 11.774], [6.426, 0.661, 8.52], [5.7, 0.441, 9.898], [1.179, 3.255, 13.662], [10.016, 9.482, 6.509], [9.395, 3.806, 5.445], [9.209, 2.832, 10.221], [6.964, 6.119, 10.858], [1.362, 4.408, 14.716], [0.58, 0.2, 6.326], [9.69, 0.934, 12.074], [1.262, 1.297, 7.329], [8.175, 3.65, 7.758], [7.003, 2.709, 5.518], [6.702, 3.622, 9.903], [8.76, 0.317, 14.694], [0.353, 3.848, 6.169], [1.536, 0.612, 8.758], [5.041, 6.431, 7.236], [2.932, 3.222, 10.212], [3.737, 4.37, 6.399], [6.02, 4.773, 10.852], [5.783, 1.675, 5.828], [3.136, 2.977, 5.834], [2.516, 3.126, 12.781], [4.432, 2.27, 5.101], [10.451, 3.582, 12.323], [7.929, 3.869, 6.171], [2.976, 4.84, 10.067], [1.773, 10.414, 10.181], [6.676, 9.743, 7.785], [6.801, 7.912, 6.043], [5.627, 1.62, 7.462], [6.175, 0.134, 5.386], [5.932, 4.403, 12.431], [0.434, 5.36, 6.786], [0.163, 8.031, 6.092], [10.216, 8.516, 9.276], [0.591, 9.32, 10.362], [9.388, 5.428, 10.099], [1.998, 7.228, 14.434], [0.928, 6.899, 6.999], [2.892, 5.455, 8.576], [7.207, 5.324, 6.061], [2.899, 2.208, 11.508], [5.47, 2.197, 15.866], [1.683, 5.438, 10.933], [5.139, 6.833, 18.196], [1.255, 6.067, 15.881], [1.545, 0.185, 21.886], [10.289, 8.29, 23.896], [6.757, 6.469, 20.313], [5.05, 5.384, 19.743], [3.292, 1.601, 22.37], [8.065, 4.633, 14.018], [8.422, 1.737, 18.588], [6.794, 0.231, 23.841], [1.708, 1.127, 11.263], [10.29, 6.85, 22.373], [6.886, 4.137, 19.352], [3.274, 1.322, 20.21], [8.541, 5.605, 19.755], [5.041, 7.964, 22.083], [3.225, 6.416, 16.681], [1.641, 0.012, 19.793], [1.638, 9.122, 18.31], [5.042, 9.438, 23.471], [8.553, 5.436, 21.887], [3.292, 0.232, 23.843], [8.538, 7.962, 22.085], [8.413, 0.953, 16.524], [3.422, 9.234, 20.084], [1.568, 3.911, 18.032], [6.788, 8.29, 23.899], [5.041, 2.716, 22.079], [6.793, 5.48, 23.842], [5.042, 4.187, 23.47], [1.461, 5.214, 19.688], [6.835, 2.43, 16.855], [10.294, 5.481, 23.846], [3.292, 5.482, 23.844], [3.292, 8.292, 23.897], [8.553, 0.184, 21.887], [1.544, 5.434, 21.887], [10.294, 0.23, 23.844], [10.312, 8.101, 18.295], [4.62, 4.469, 17.896], [8.542, 2.713, 22.084], [0.446, 8.173, 16.249], [1.272, 6.566, 18.148], [10.325, 6.637, 20.258], [1.541, 7.963, 22.086], [5.752, 5.74, 15.737], [3.221, 7.909, 18.503], [3.29, 6.852, 22.372], [6.789, 6.851, 22.373], [1.542, 9.437, 23.472], [3.246, 6.589, 20.092], [6.799, 1.433, 20.326], [9.788, 5.932, 15.468], [5.046, 0.188, 21.886], [10.294, 3.04, 23.894], [8.542, 9.436, 23.472], [6.79, 3.042, 23.896], [1.545, 2.713, 22.082], [1.544, 4.186, 23.471], [8.479, 10.473, 19.762], [3.294, 3.041, 23.896], [6.773, 9.502, 19.565], [3.315, 2.745, 18.361], [6.791, 1.603, 22.371], [10.043, 4.18, 19.535], [10.168, 9.341, 19.886], [8.545, 4.186, 23.471], [5.029, 10.47, 19.753], [9.924, 2.096, 16.601], [0.05, 2.526, 18.422], [10.293, 1.6, 22.37], [5.043, 5.437, 21.885], [4.002, 2.553, 16.366], [7.254, 7.662, 16.477], [8.744, 6.802, 18.194], [3.286, 4.084, 19.949], [2.766, 9.954, 15.469], [10.16, 0.48, 13.701], [0.621, 1.867, 14.199], [4.441, 9.763, 16.017], [5.156, 1.72, 18.593], [6.032, 2.846, 14.484], [4.665, 10.29, 11.151], [6.765, 2.482, 18.791], [1.517, 8.815, 14.975], [7.882, 7.257, 14.152], [4.367, 9.576, 17.798], [9.933, 6.193, 12.784], [0.016, 5.29, 11.446], [5.557, 7.164, 13.431], [1.722, 1.375, 18.248], [7.836, 2.641, 12.498], [10.435, 1.364, 20.166], [5.229, 8.402, 15.412], [5.603, 0.566, 15.698]]}, "structure_after_r2SCAN": {"cell_angstrom": [10.5, 10.5, 29.0], "elements": "O O O O O Si Si O Si Si Si Si O O O O O O Si O O O Si O Si Si O Si Si O O O O O O Si O O O O Si O O O O Si Si Si O O O Si Si Si O O O O O O O Si O O O Si O O Si Si O O Hf O O O Hf Hf O O O O Hf O O Hf O O Hf O Hf O O O Hf O O O O O Hf Hf O O O O O O O Hf O O O O O O O Hf Hf Hf Hf O O O O O Hf O O Hf Hf O O Hf Hf O O Hf Hf O Hf Hf O O Sr O O O Ge O Ge O O Ge Ge Ge O O O Ge Sr O O O O O", "tags": "0001110111010010110000111011001110100011000101001010110000100111100011111221121121211121112222111222211222222112111211222111222222121121121112211111111111111111111111", "positions_angstrom": [[0.65, 7.372, 8.554], [7.923, 1.244, 8.783], [8.606, 9.774, 5.77], [4.272, 1.406, 11.837], [3.231, 9.739, 10.284], [8.194, 6.525, 9.805], [7.054, 9.508, 6.212], [5.308, 9.137, 12.152], [8.007, 2.849, 9.142], [7.081, 3.685, 13.413], [3.577, 5.791, 7.145], [9.009, 6.11, 14.024], [9.646, 9.429, 8.077], [1.666, 3.479, 5.218], [8.945, 7.923, 10.063], [0.365, 2.667, 7.316], [0.852, 9.644, 13.555], [4.542, 5.241, 10.534], [6.63, 6.561, 6.948], [2.725, 1.775, 6.839], [2.504, 6.864, 6.545], [7.392, 6.573, 8.392], [4.842, 5.878, 16.814], [8.989, 9.898, 17.561], [9.331, 2.448, 11.731], [6.426, 0.661, 8.52], [5.694, 0.474, 9.89], [1.261, 3.316, 13.617], [10.016, 9.482, 6.509], [9.395, 3.806, 5.445], [9.266, 2.831, 10.175], [7.01, 6.125, 10.841], [1.423, 4.488, 14.65], [0.58, 0.2, 6.326], [9.76, 0.943, 12.027], [1.262, 1.297, 7.329], [8.175, 3.65, 7.758], [7.003, 2.709, 5.518], [6.735, 3.619, 9.905], [8.932, 0.32, 14.662], [0.353, 3.848, 6.169], [1.536, 0.612, 8.758], [5.041, 6.431, 7.236], [2.995, 3.21, 10.171], [3.737, 4.37, 6.399], [6.069, 4.781, 10.847], [5.783, 1.675, 5.828], [3.136, 2.977, 5.834], [2.592, 3.193, 12.73], [4.432, 2.27, 5.101], [10.524, 3.599, 12.262], [7.929, 3.869, 6.171], [3.028, 4.83, 10.055], [1.789, 10.43, 10.186], [6.676, 9.743, 7.785], [6.801, 7.912, 6.043], [5.627, 1.62, 7.462], [6.175, 0.134, 5.386], [6.022, 4.441, 12.428], [0.434, 5.36, 6.786], [0.163, 8.031, 6.092], [10.232, 8.528, 9.28], [0.612, 9.33, 10.36], [9.424, 5.424, 10.043], [2.162, 7.29, 14.333], [0.928, 6.899, 6.999], [2.892, 5.455, 8.576], [7.207, 5.324, 6.061], [2.946, 2.224, 11.486], [5.623, 2.273, 15.836], [1.752, 5.433, 10.918], [5.297, 6.924, 18.084], [1.383, 6.171, 15.802], [1.695, 0.302, 21.797], [10.44, 8.407, 23.807], [6.901, 6.579, 20.218], [5.204, 5.494, 19.654], [3.442, 1.718, 22.28], [8.221, 4.658, 13.97], [8.571, 1.822, 18.506], [6.944, 0.349, 23.752], [1.739, 1.161, 11.25], [10.44, 6.967, 22.283], [7.041, 4.252, 19.262], [3.417, 1.435, 20.113], [8.693, 5.721, 19.671], [5.191, 8.082, 21.993], [3.36, 6.515, 16.591], [1.776, 0.118, 19.709], [1.788, 9.214, 18.243], [5.192, 9.555, 23.382], [8.703, 5.553, 21.797], [3.442, 0.349, 23.753], [8.689, 8.079, 21.995], [8.53, 1.04, 16.444], [3.575, 9.348, 19.995], [1.722, 4.008, 17.948], [6.938, 8.408, 23.81], [5.191, 2.833, 21.99], [6.943, 5.598, 23.752], [5.192, 4.304, 23.38], [1.604, 5.325, 19.591], [6.984, 2.574, 16.8], [10.445, 5.598, 23.757], [3.442, 5.6, 23.755], [3.443, 8.409, 23.808], [8.703, 0.302, 21.797], [1.694, 5.552, 21.798], [10.444, 0.347, 23.755], [10.455, 8.223, 18.204], [4.747, 4.564, 17.813], [8.692, 2.83, 21.995], [0.64, 8.293, 16.146], [1.388, 6.654, 18.035], [10.481, 6.748, 20.168], [1.691, 8.08, 21.996], [5.859, 5.785, 15.628], [3.381, 8.024, 18.415], [3.44, 6.969, 22.282], [6.939, 6.969, 22.283], [1.692, 9.554, 23.382], [3.392, 6.704, 19.988], [6.96, 1.546, 20.243], [9.902, 6.085, 15.37], [5.197, 0.306, 21.797], [10.444, 3.157, 23.804], [8.692, 9.553, 23.382], [6.94, 3.159, 23.806], [1.695, 2.83, 21.993], [1.694, 4.303, 23.382], [8.625, 10.576, 19.688], [3.444, 3.158, 23.806], [6.918, 9.61, 19.517], [3.452, 2.834, 18.299], [6.941, 1.72, 22.281], [10.18, 4.3, 19.409], [10.322, 9.452, 19.805], [8.695, 4.304, 23.382], [5.18, 10.584, 19.68], [10.037, 2.194, 16.505], [0.191, 2.633, 18.318], [10.443, 1.717, 22.28], [5.193, 5.554, 21.796], [4.14, 2.594, 16.304], [7.442, 7.676, 16.343], [8.902, 6.911, 18.108], [3.431, 4.192, 19.872], [2.992, 10.025, 15.343], [10.302, 0.505, 13.637], [0.73, 1.913, 14.135], [4.652, 9.843, 15.937], [5.312, 1.834, 18.53], [6.166, 2.888, 14.439], [4.683, 10.306, 11.15], [6.927, 2.592, 18.714], [1.728, 8.895, 14.872], [7.946, 7.277, 14.002], [4.534, 9.68, 17.714], [10.036, 6.231, 12.696], [0.077, 5.295, 11.374], [5.591, 7.178, 13.384], [1.851, 1.468, 18.158], [7.928, 2.674, 12.459], [10.58, 1.487, 20.076], [5.424, 8.472, 15.347], [5.838, 0.643, 15.693]]}, "run_times": ["melt and quench of 2 cells with the learned potential PET-MAD, 64 runs (166 atoms): 2,012 to 7,295 s each on 4 vCPUs (AMD EPYC, Intel Xeon).", "r²SCAN relaxation, 128 runs (166 atoms): 103 to 1,021 s each on 16 vCPUs (AMD EPYC, Intel Xeon).", "HSE06 single point, 4 runs (166 atoms): 735 to 802 s each on 16 vCPUs (AMD EPYC, Intel Xeon)."]}